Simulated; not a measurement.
{"formula": "La2Mo2O9", "space_group": "P1", "property": "refractive index and optical absorption", "method": {"name": "r²SCAN by independent particles, moved to HSE06's gap, without excitons, local fields, phonons or spin–orbit coupling", "program": "dft", "known_error": "In our tests on 54 crystals with direct gaps over 1.2 eV, it missed the refractive index measured below the gap by 3% on average, while Abbe numbers were about a quarter too high, and absorption near the edge was often only half the measured."}, "notes": ["r²SCAN misplaces the f levels of La, so the transitions from or to them are unreliable.", "The onsets share the error of HSE06's gap. In our tests on 35 oxides of early transition metals to which it gave over 4 eV, HSE06's gap was always wider than the measured one, mostly an edge of absorption, by 1.0 eV on average.", "The remaining notes are on the crystal's structure and ground state.", "In a wide-gap oxide of Ti, V, Nb, Ta, Mo or W, the gap in r²SCAN is typically 0 to 15% below the measured edge of absorption, by our tests."], "caution": "The crystal's structure or ground state is in some doubt; see the notes after the results.", "values": {"refractive_index_at_long_wavelengths": 2.14, "electronic_permittivity": 4.57, "refractive_index_at_589_nm": 2.2, "refractive_index_at_589_nm_by_polarisation": {"at 18° from b": 2.13, "at 23° from c": 2.22, "at 23° from a": 2.24}, "birefringence_at_long_wavelengths": 0.097, "birefringence_at_589_nm": 0.113, "abbe_number": 25, "onset_of_direct_absorption_at_1_per_μm_eV": 4.21, "onset_above_band_gap_eV": 0.06, "onset_of_direct_absorption_at_10_per_μm_eV": 4.59, "direct_absorption_at_589_nm_per_μm": 0, "efficiency_of_an_ideal_solar_cell_0.5_μm_thick_by_direct_absorption_percent": 0.0}, "structure": {"cell": {"a": 7.049, "b": 7.21, "c": 7.323, "alpha": 93.56, "beta": 90.48, "gamma": 88.6}, "sites": [["La", "1a", 0, 0, 0], ["La", "1a", 0.2243, 0.4189, 0.3032], ["La", "1a", 0.5139, 0.2349, 0.8321], ["La", "1a", 0.744, 0.7601, 0.5812], ["Mo", "1a", 0.0463, 0.4173, 0.7728], ["Mo", "1a", 0.1914, 0.9126, 0.4744], ["Mo", "1a", 0.5294, 0.7876, 0.0215], ["Mo", "1a", 0.7017, 0.2966, 0.3609], ["O", "1a", 0.0478, 0.0057, 0.6553], ["O", "1a", 0.1965, 0.3296, 0.9676], ["O", "1a", 0.212, 0.0704, 0.3015], ["O", "1a", 0.2578, 0.3506, 0.6272], ["O", "1a", 0.3657, 0.681, 0.1657], ["O", "1a", 0.3533, 0.9614, 0.9479], ["O", "1a", 0.4094, 0.8444, 0.5642], ["O", "1a", 0.5364, 0.256, 0.1753], ["O", "1a", 0.5798, 0.5974, 0.8576], ["O", "1a", 0.5673, 0.4993, 0.4459], ["O", "1a", 0.6667, 0.1195, 0.5116], ["O", "1a", 0.7178, 0.8383, 0.1839], ["O", "1a", 0.7033, 0.9432, 0.8522], ["O", "1a", 0.8563, 0.2843, 0.8597], ["O", "1a", 0.9132, 0.2711, 0.2247], ["O", "1a", 0.9069, 0.4335, 0.5476], ["O", "1a", 1.02, 0.6583, 0.8346], ["O", "1a", 1.0519, 0.7246, 0.3853]], "relaxed_in": "r²SCAN", "starting_structure": "a calculated one from the Materials Project"}, "ground_state": {"method": "r²SCAN", "program": "dft", "energy_above_hull_meV_per_atom": 18, "magnetic_order": "none"}, "notes_on_the_results": {"notes": ["Every transition is moved up by 1.04 eV, which makes the least direct gap 4.15 eV, as in HSE06. That is also its band gap.", "The transition across r²SCAN's least direct gap, at Γ, is weak: its Kane energy 2|p|²/m is 0.06 eV, as a mean over polarisations. The first transition at that point whose mean Kane energy is 1 eV or more lies 1.65 eV higher.", "Some polarisation reaches 1 per μm at 4.17 eV, and at 4.44 eV all of them do, a spread of 0.27 eV. The first polarisation lies at 28° from a and the last at 34° from b, 70° apart.", "Up to 11 eV, the mean ε₂, smoothed, has peaks of 4.6 at 5.5 eV, 5.2 at 6.8 eV and 5.5 at 9.1 eV.", "The remaining notes are on the crystal's structure and ground state.", "The crystal's relaxation moved far from the starting structure.", "Another structure of this formula, one built by analogy in space group P-1, lies 18 meV per atom below the crystal."]}, "run_times": {"this_property": ["HSE06 single point with band energies (26 atoms, 16 k-points, bands at 1 k-point): 63 s on 16 vCPUs (AMD EPYC).", "r²SCAN single point with independent-particle optics, 2 runs (26 atoms, 48 k-points): 30 s (1 k-point for the optics, 110 empty bands) and 10 min (147 empty bands) on 16 vCPUs (AMD EPYC).", "Together these used 3.1 vCPU-hours."]}}